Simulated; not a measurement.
{"series": "Responses to fields and strains: Zn0.67Mg0.33O with n Zr on cation sites and n cation vacancies, in a cell of 48 formula units, stress-free", "what_changes": "the number n", "about": "These values are gathered from the members' own records, and the series may have further members that aren't given here. A pair of members is compared in the methods that have both. The methods disagree on it if two put it in opposite orders, each by more than any stated margin, and it's otherwise too close to tell if one is within that margin. Signs are counted likewise. A percentage is null where the mean size is within the margin. Agreement between methods doesn't show that they're right.", "quantities": [{"quantity": "the wurtzite phase's static permittivity along c", "methods_and_checks": ["DFT, for one domain at 0 K, from structures that the learned potential PET-MAD proposed. Each functional has its own relaxations. Against measurements, the static permittivity of stress-free cells in r²SCAN+rVV10 had errors of +12 to +18% (2 values) in ZnO and its alloys."], "members": [{"member": "n = 0 (Zn32Mg16O48)", "r²SCAN+rVV10": 8.22, "r²SCAN": 8.32, "PBEsol": 9.02, "LDA": 8.49, "HSE06": 8.06}, {"member": "n = 1 (Zn30Mg16ZrO48)", "r²SCAN+rVV10": 9.9, "r²SCAN": 9.67, "PBEsol": 10.48, "LDA": 10.03, "HSE06": 9.2}, {"member": "n = 2 (Zn28Mg16Zr2O48)", "r²SCAN+rVV10": 11.37, "r²SCAN": 11.13, "PBEsol": 12.04, "LDA": 11.35, "HSE06": 10.65}], "agreement": {"margin": 0.05, "all methods": {"on_each_member's_sign": {"agree": 3, "disagree": 0}, "on_each_pair's_order": {"agree": 3, "disagree": 0}}, "r²SCAN against r²SCAN+rVV10": {"on_each_member's_sign": {"agree": 3, "disagree": 0}, "on_each_pair's_order": {"agree": 3, "disagree": 0}, "mean_difference": -0.123, "mean_absolute_difference_as_percent_of_the_mean_size": 1.9, "mean_absolute_difference_in_changes_between_members_as_percent_of_their_mean_size": 10.8}, "PBEsol against r²SCAN+rVV10": {"on_each_member's_sign": {"agree": 3, "disagree": 0}, "on_each_pair's_order": {"agree": 3, "disagree": 0}, "mean_difference": 0.683, "mean_absolute_difference_as_percent_of_the_mean_size": 7.0, "mean_absolute_difference_in_changes_between_members_as_percent_of_their_mean_size": 7.0}, "LDA against r²SCAN+rVV10": {"on_each_member's_sign": {"agree": 3, "disagree": 0}, "on_each_pair's_order": {"agree": 3, "disagree": 0}, "mean_difference": 0.127, "mean_absolute_difference_as_percent_of_the_mean_size": 1.4, "mean_absolute_difference_in_changes_between_members_as_percent_of_their_mean_size": 9.2}, "HSE06 against r²SCAN+rVV10": {"on_each_member's_sign": {"agree": 3, "disagree": 0}, "on_each_pair's_order": {"agree": 3, "disagree": 0}, "mean_difference": -0.527, "mean_absolute_difference_as_percent_of_the_mean_size": 5.4, "mean_absolute_difference_in_changes_between_members_as_percent_of_their_mean_size": 17.8}}}, {"quantity": "the wurtzite phase's e33, in C/m²", "methods_and_checks": ["DFT, for one domain at 0 K, from structures that the learned potential PET-MAD proposed. Each functional has its own relaxations. Against measurements, the constants e of stress-free cells in r²SCAN+rVV10 had errors of +9 to +43% (3 values) in ZnO and its alloys."], "members": [{"member": "n = 0 (Zn32Mg16O48)", "r²SCAN+rVV10": 1.45, "r²SCAN": 1.39, "PBEsol": 1.38, "LDA": 1.45, "HSE06": 1.31}, {"member": "n = 1 (Zn30Mg16ZrO48)", "r²SCAN+rVV10": 1.95, "r²SCAN": 1.74, "PBEsol": 1.74, "LDA": 1.86, "HSE06": 1.6}, {"member": "n = 2 (Zn28Mg16Zr2O48)", "r²SCAN+rVV10": 1.79, "r²SCAN": 1.59, "PBEsol": 1.58, "LDA": 1.71, "HSE06": 1.43}], "agreement": {"margin": 0.015, "all methods": {"on_each_member's_sign": {"agree": 3, "disagree": 0}, "on_each_pair's_order": {"agree": 3, "disagree": 0}}, "r²SCAN against r²SCAN+rVV10": {"on_each_member's_sign": {"agree": 3, "disagree": 0}, "on_each_pair's_order": {"agree": 3, "disagree": 0}, "mean_difference": -0.157, "mean_absolute_difference_as_percent_of_the_mean_size": 9.1, "mean_absolute_difference_in_changes_between_members_as_percent_of_their_mean_size": 30.0}, "PBEsol against r²SCAN+rVV10": {"on_each_member's_sign": {"agree": 3, "disagree": 0}, "on_each_pair's_order": {"agree": 3, "disagree": 0}, "mean_difference": -0.163, "mean_absolute_difference_as_percent_of_the_mean_size": 9.4, "mean_absolute_difference_in_changes_between_members_as_percent_of_their_mean_size": 28.0}, "LDA against r²SCAN+rVV10": {"on_each_member's_sign": {"agree": 3, "disagree": 0}, "on_each_pair's_order": {"agree": 3, "disagree": 0}, "mean_difference": -0.0567, "mean_absolute_difference_as_percent_of_the_mean_size": 3.3, "mean_absolute_difference_in_changes_between_members_as_percent_of_their_mean_size": 18.0}, "HSE06 against r²SCAN+rVV10": {"on_each_member's_sign": {"agree": 3, "disagree": 0}, "on_each_pair's_order": {"agree": 3, "disagree": 0}, "mean_difference": -0.283, "mean_absolute_difference_as_percent_of_the_mean_size": 16.4, "mean_absolute_difference_in_changes_between_members_as_percent_of_their_mean_size": 44.0}}}, {"quantity": "the wurtzite phase's d33 with its plane clamped, in pm/V", "methods_and_checks": ["DFT, for one domain at 0 K, from structures that the learned potential PET-MAD proposed. Each functional has its own relaxations. Against measurements, the constants d of stress-free cells in r²SCAN+rVV10 had errors of +71 to +122% (2 values) in ZnO and its alloys."], "members": [{"member": "n = 0 (Zn32Mg16O48)", "r²SCAN+rVV10": 7.35, "r²SCAN": 7.04, "PBEsol": 7.26, "LDA": 7.02, "HSE06": 6.65}, {"member": "n = 1 (Zn30Mg16ZrO48)", "r²SCAN+rVV10": 14.55, "r²SCAN": 11.91, "PBEsol": 12.36, "LDA": 12.69, "HSE06": 10.33}, {"member": "n = 2 (Zn28Mg16Zr2O48)", "r²SCAN+rVV10": 15.25, "r²SCAN": 12.36, "PBEsol": 12.66, "LDA": 13.19, "HSE06": 10.46}], "agreement": {"margin": 0.05, "all methods": {"on_each_member's_sign": {"agree": 3, "disagree": 0}, "on_each_pair's_order": {"agree": 3, "disagree": 0}}, "r²SCAN against r²SCAN+rVV10": {"on_each_member's_sign": {"agree": 3, "disagree": 0}, "on_each_pair's_order": {"agree": 3, "disagree": 0}, "mean_difference": -1.95, "mean_absolute_difference_as_percent_of_the_mean_size": 15.7, "mean_absolute_difference_in_changes_between_members_as_percent_of_their_mean_size": 32.7}, "PBEsol against r²SCAN+rVV10": {"on_each_member's_sign": {"agree": 3, "disagree": 0}, "on_each_pair's_order": {"agree": 3, "disagree": 0}, "mean_difference": -1.62, "mean_absolute_difference_as_percent_of_the_mean_size": 13.1, "mean_absolute_difference_in_changes_between_members_as_percent_of_their_mean_size": 31.6}, "LDA against r²SCAN+rVV10": {"on_each_member's_sign": {"agree": 3, "disagree": 0}, "on_each_pair's_order": {"agree": 3, "disagree": 0}, "mean_difference": -1.42, "mean_absolute_difference_as_percent_of_the_mean_size": 11.4, "mean_absolute_difference_in_changes_between_members_as_percent_of_their_mean_size": 21.9}, "HSE06 against r²SCAN+rVV10": {"on_each_member's_sign": {"agree": 3, "disagree": 0}, "on_each_pair's_order": {"agree": 3, "disagree": 0}, "mean_difference": -3.24, "mean_absolute_difference_as_percent_of_the_mean_size": 26.1, "mean_absolute_difference_in_changes_between_members_as_percent_of_their_mean_size": 51.8}}}, {"quantity": "the wurtzite phase's thickness coupling kt², in %", "methods_and_checks": ["DFT, for one domain at 0 K, from structures that the learned potential PET-MAD proposed. Each functional has its own relaxations. This quantity wasn't checked against measurements in ZnO."], "members": [{"member": "n = 0 (Zn32Mg16O48)", "r²SCAN+rVV10": 12.8, "r²SCAN": 11.7, "PBEsol": 11.2, "LDA": 11.9, "HSE06": 10.9}, {"member": "n = 1 (Zn30Mg16ZrO48)", "r²SCAN+rVV10": 24.4, "r²SCAN": 19.5, "PBEsol": 18.8, "LDA": 21.0, "HSE06": 16.9}, {"member": "n = 2 (Zn28Mg16Zr2O48)", "r²SCAN+rVV10": 21.3, "r²SCAN": 16.7, "PBEsol": 15.8, "LDA": 18.3, "HSE06": 13.7}], "agreement": {"margin": 0.15, "all methods": {"on_each_member's_sign": {"agree": 3, "disagree": 0}, "on_each_pair's_order": {"agree": 3, "disagree": 0}}, "r²SCAN against r²SCAN+rVV10": {"on_each_member's_sign": {"agree": 3, "disagree": 0}, "on_each_pair's_order": {"agree": 3, "disagree": 0}, "mean_difference": -3.53, "mean_absolute_difference_as_percent_of_the_mean_size": 18.1, "mean_absolute_difference_in_changes_between_members_as_percent_of_their_mean_size": 32.8}, "PBEsol against r²SCAN+rVV10": {"on_each_member's_sign": {"agree": 3, "disagree": 0}, "on_each_pair's_order": {"agree": 3, "disagree": 0}, "mean_difference": -4.23, "mean_absolute_difference_as_percent_of_the_mean_size": 21.7, "mean_absolute_difference_in_changes_between_members_as_percent_of_their_mean_size": 34.5}, "LDA against r²SCAN+rVV10": {"on_each_member's_sign": {"agree": 3, "disagree": 0}, "on_each_pair's_order": {"agree": 3, "disagree": 0}, "mean_difference": -2.43, "mean_absolute_difference_as_percent_of_the_mean_size": 12.5, "mean_absolute_difference_in_changes_between_members_as_percent_of_their_mean_size": 21.6}, "HSE06 against r²SCAN+rVV10": {"on_each_member's_sign": {"agree": 3, "disagree": 0}, "on_each_pair's_order": {"agree": 3, "disagree": 0}, "mean_difference": -5.67, "mean_absolute_difference_as_percent_of_the_mean_size": 29.1, "mean_absolute_difference_in_changes_between_members_as_percent_of_their_mean_size": 49.1}}}, {"quantity": "the wurtzite phase's C33, in GPa", "methods_and_checks": ["DFT, for one domain at 0 K, from structures that the learned potential PET-MAD proposed. Each functional has its own relaxations. Against measurements, the stiffness of stress-free cells in r²SCAN+rVV10 had errors of −19 to +14% (5 values) in ZnO and its alloys."], "members": [{"member": "n = 0 (Zn32Mg16O48)", "r²SCAN+rVV10": 197.0, "r²SCAN": 197.0, "PBEsol": 190.0, "LDA": 206.0, "HSE06": 198.0}, {"member": "n = 1 (Zn30Mg16ZrO48)", "r²SCAN+rVV10": 134.0, "r²SCAN": 146.0, "PBEsol": 141.0, "LDA": 147.0, "HSE06": 155.0}, {"member": "n = 2 (Zn28Mg16Zr2O48)", "r²SCAN+rVV10": 117.0, "r²SCAN": 129.0, "PBEsol": 125.0, "LDA": 129.0, "HSE06": 137.0}], "agreement": {"margin": 1.5, "all methods": {"on_each_member's_sign": {"agree": 3, "disagree": 0}, "on_each_pair's_order": {"agree": 3, "disagree": 0}}, "r²SCAN against r²SCAN+rVV10": {"on_each_member's_sign": {"agree": 3, "disagree": 0}, "on_each_pair's_order": {"agree": 3, "disagree": 0}, "mean_difference": 8.0, "mean_absolute_difference_as_percent_of_the_mean_size": 5.4, "mean_absolute_difference_in_changes_between_members_as_percent_of_their_mean_size": 15.0}, "PBEsol against r²SCAN+rVV10": {"on_each_member's_sign": {"agree": 3, "disagree": 0}, "on_each_pair's_order": {"agree": 3, "disagree": 0}, "mean_difference": 2.67, "mean_absolute_difference_as_percent_of_the_mean_size": 4.9, "mean_absolute_difference_in_changes_between_members_as_percent_of_their_mean_size": 18.8}, "LDA against r²SCAN+rVV10": {"on_each_member's_sign": {"agree": 3, "disagree": 0}, "on_each_pair's_order": {"agree": 3, "disagree": 0}, "mean_difference": 11.3, "mean_absolute_difference_as_percent_of_the_mean_size": 7.6, "mean_absolute_difference_in_changes_between_members_as_percent_of_their_mean_size": 5.0}, "HSE06 against r²SCAN+rVV10": {"on_each_member's_sign": {"agree": 3, "disagree": 0}, "on_each_pair's_order": {"agree": 3, "disagree": 0}, "mean_difference": 14.0, "mean_absolute_difference_as_percent_of_the_mean_size": 9.4, "mean_absolute_difference_in_changes_between_members_as_percent_of_their_mean_size": 25.0}}}]}